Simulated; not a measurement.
{"formula": "Ra2LaPaO6", "space_group": "Fm-3m", "property": "refractive index and optical absorption", "method": {"name": "r²SCAN by independent particles, moved to HSE06's gap, without excitons, local fields, phonons or spin–orbit coupling", "program": "dft", "known_error": "In our tests on 54 crystals with direct gaps over 1.2 eV, it missed the refractive index measured below the gap by 3% on average, while Abbe numbers were about a quarter too high, and absorption near the edge was often only half the measured."}, "notes": ["The onsets share the error of HSE06's gap. In our three tests on gaps that end in an empty f level, HSE06 without spin–orbit coupling lay 0 to 1.1 eV above the measured optical gap.", "The remaining notes are on the crystal's structure and ground state.", "Nearly all the compounds of Ra from which the hull is built are copies of like elements' compounds, so a missing competing phase is likelier than usual.", "Few compounds of Pa have been made, so a missing competing phase is likelier than usual.", "Where empty 5f levels set the gap, that in r²SCAN can be far narrower than a hybrid functional's, and we haven't tested it against measurement.", "With spin–orbit coupling a gap in r²SCAN is usually too narrow, so it needn't be nearer the real one than the gap without."], "caution": "Some of these results are doubtful; see the notes after them.", "values": {"refractive_index_at_long_wavelengths": 1.97, "electronic_permittivity": 3.87, "refractive_index_at_589_nm": 2.0, "abbe_number": 39, "onset_of_direct_absorption_at_1_per_μm_eV": 5.65, "onset_above_band_gap_eV": 0.76, "onset_of_direct_absorption_at_10_per_μm_eV": 6.15, "direct_absorption_at_589_nm_per_μm": 0, "efficiency_of_an_ideal_solar_cell_0.5_μm_thick_by_direct_absorption_percent": 0.0}, "structure": {"cell": {"a": 9.101}, "sites": [["Ra", "8c", 0.25, 0.25, 0.25], ["La", "4a", 0, 0, 0], ["Pa", "4b", 0.5, 0.5, 0.5], ["O", "24e", 0.261, 0, 0]], "relaxed_in": "r²SCAN", "starting_structure": "a guess, made by putting other elements into another crystal's structure, with its cell estimated from like compounds, by learned potentials and a fit to DFT's volumes"}, "ground_state": {"method": "r²SCAN", "program": "dft", "energy_above_hull_meV_per_atom": 0, "magnetic_order": "none"}, "notes_on_the_results": {"notes": ["Every transition is moved up by 1.10 eV, which makes the least direct gap 4.89 eV, as in HSE06. That is also its band gap.", "The transition across r²SCAN's least direct gap, at Γ, is forbidden or nearly so: its Kane energy 2|p|²/m is under 0.01 eV. The first transition at that point whose mean Kane energy is 1 eV or more lies 1.37 eV higher.", "Direct absorption that is under 1 per μm, but can still matter in a thick piece, begins at the least direct gap of 4.89 eV.", "Up to 12 eV, the mean ε₂, smoothed by 0.1 eV, has peaks of 8.9 at 8.3 eV and 3.1 at 10.8 eV.", "If p, d or f levels of Pa form a band edge, spin–orbit coupling mixes them, which can brighten a weak or forbidden transition, though not one that parity forbids. r²SCAN misplaces the f levels of La and Pa, so the transitions from or to them are unreliable.", "Spin–orbit coupling, which is left out, narrows the least direct gap by 0.39 eV, and may move the onsets by as much."]}, "run_times": {"this_property": ["HSE06 single point with band energies (10 atoms, 3×3×3 k-mesh, bands at 3 k-points): 1.8 min on 16 vCPUs (Intel Xeon).", "r²SCAN single point with independent-particle optics, 2 runs (10 atoms, 5×5×5 k-mesh): 14 s (1 k-point for the optics, 55 empty bands) and 86 s (72 empty bands, k·p interpolation between the k-points) on 4 vCPUs (Intel Xeon).", "Together these used 35 vCPU-minutes."]}}